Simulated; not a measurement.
{"formula": "Ra2FePuO6", "space_group": "Fm-3m", "property": "magnetic ordering temperature, exchange couplings and magnons", "method": {"name": "r²SCAN+U (U = 2.5 eV on Fe and 1 eV on Pu) fit to collinear orders' energies, with a classical Monte Carlo", "program": "The DFT code and UppASD 6.0.2", "known_error": "On oxides and fluorides with a U it was mostly too low, and came within a quarter of the measured ordering temperature for 7 of 9 in our first test but only 1 of 11 in a second, where it gave 0.1 to 2 times the measured one, and it was far too high for a ferromagnetic iodide."}, "notes": ["The couplings are from the energies of collinear orders, with the relaxed crystal held. 11 runs were made, in cells of up to 20 atoms. The k-meshes have 32 to 64 points.", "The Curie–Weiss temperature is much rougher than an ordering temperature, and can have the wrong sign where couplings compete.", "With a U the couplings and magnons may still be too strong. Classical spins order too low, which can hide that in the temperature.", "The remaining notes are on the crystal's structure and ground state.", "Nearly all the compounds of Ra from which the hull is built are copies of like elements' compounds, so a missing competing phase is likelier than usual.", "In our tests on oxides, the gap in r²SCAN with a U missed measured ones by 0.5 eV on average, and was about as often too wide as too narrow.", "r²SCAN+U can choose the wrong magnetic order, or give one to a crystal that really has none."], "caution": "Some of these results are doubtful; see the notes after them.", "values": {"curie_temperature_K": null}, "structure": {"cell": {"a": 8.436}, "sites": [["Ra", "8c", 0.25, 0.25, 0.25], ["Fe", "4a", 0, 0, 0], ["Pu", "4b", 0.5, 0.5, 0.5], ["O", "24e", 0.2444, 0, 0]], "relaxed_in": "r²SCAN+U (U = 2.5 eV on Fe and 1 eV on Pu)", "starting_structure": "a guess, made by putting other elements into another crystal's structure, with its cell estimated from like compounds, by learned potentials and a fit to DFT's volumes"}, "ground_state": {"method": "r²SCAN+U", "program": "dft", "energy_above_hull_meV_per_atom": 0, "magnetic_order": "ferromagnetic"}, "notes_on_the_results": {"notes": ["Because of the f moments of Pu, none of the figures below is given as a value.", "They are fitted to E = −Σ J e·e over pairs of unit vectors, so a positive J favours parallel spins. There are 6 couplings, out to 8.4 Å, which take in those of longer bonds. Of the couplings, 2 are too small to tell from none, and taken as none. The fit misses the energies by 0.86 meV per spin, where those energies span 95 meV per spin. The spins are Fe 5.0 and Pu 3.0 μB, by the orders' net moments. Spin–orbit coupling is left out, and the functional describes the f moments of Pu badly, so what follows may be far from the truth.", "The chief couplings in meV, each with the first atom's number of such neighbours: Fe–Pu +15.8 (6 at 4.22 Å); Fe–Fe −0.7 (12 at 5.97 Å), +2.8 (6 at 8.44 Å); Pu–Pu −0.7 (12 at 5.97 Å).", "All of one atom's couplings add up to: Fe +104, Pu +86.8 meV.", "In the model this order is stable against every small turn, so no spiral, canting or other order lies lower.", "In a classical Monte Carlo (UppASD) it orders at 277 K, against 370 K in mean field. The Curie–Weiss temperature is +341 K for these classical spins.", "Magnons, by UppASD's linear spin-wave theory without anisotropy: their band is 101 meV wide, and the stiffness D of ħω = Dq² is 167 meV Å². That is an exchange stiffness A of 3.6 pJ/m.", "With the same couplings, quantum spins that all had one S would have mean-field and Curie–Weiss temperatures (S + 1)/S times as large as these classical ones. But the model's moments differ in size, and if the real spins do too, no such factor holds.", "The remaining notes are on the crystal's structure and ground state.", "The ground state's moments on plutonium are the spins alone, without the orbital moments that spin–orbit coupling brings. The real moments on plutonium, and their order, may be quite different, or they may vanish."]}, "run_times": {"this_property": ["r²SCAN+U single point, 10 runs (spin-polarised): from 59 s (10 atoms, 4×4×4 k-mesh) to 9.1 min (20 atoms, 36 k-points) on 4 vCPUs (Intel Xeon), summing to 47 min.", "r²SCAN+U single point (20 atoms, 32 k-points, spin-polarised): 3.7 min on 16 vCPUs (Intel Xeon).", "UppASD, classical Heisenberg Monte Carlo temperature scan with the model's ground state and spin waves (2 spins and 21 couplings per cell, supercells of some thousands of spins): 18 s on 16 vCPUs (AMD EPYC).", "Together these used 4.2 vCPU-hours."]}}